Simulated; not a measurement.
{"formula": "LiAsSe2", "space_group": "Cc", "property": "orbital make-up of the electronic states", "method": {"name": "r²SCAN, with Löwdin's projections of the states", "program": "our DFT code", "known_error": "In our tests on 61 crystals, our DFT code and VASP agreed within 0.05 eV on a centre and 1 point on a share nine times in ten, but another choice of orbitals often changes a share by 10 to 60% of itself, and typically moves a centre by 0.1 eV, or by 0.3 for an early metal's d and 0.7 for a metal's p."}, "notes": ["Our DFT code projects the states on free atoms' orbitals, made orthogonal by Löwdin's method, and our own script averages over energy, so counts and shares are approximate.", "A shell's centre is the mean energy of the middle 80% of its filled states, over all its element's atoms, and its marks are the means around their 10% and 90% points. Its count includes its share of the bonds, so a formally empty shell has one too.", "Energies are from the valence-band top, and states are counted down to −17 eV. A shell may have gaps between its marks, so its centre is a mean and needn't be a level. Weight in a distant band can pull a mark far out, and the centre too.", "The shares of the highest filled and the lowest empty state are means over any states that are degenerate with them. Those within 0.3 eV can differ, since a flatter band nearby can outweigh that state.", "The rest of the states lies in shells that aren't named, such as most elements' outer s, or in no orbital, as between the atoms. Most metals' empty p shells aren't projected on, so their neighbours' counts and shares take in part of that weight.", "These states are calculated without spin–orbit coupling, which would split Se 4p."], "caution": "The crystal's structure or ground state is in some doubt; see the notes after the results.", "structure": {"cell": {"a": 12.48, "b": 5.612, "c": 5.637, "beta": 112.72}, "sites": [["Li", "4a", 0, 0.2323, 0], ["As", "4a", 0.2155, 0.283, 0.6711], ["Se", "4a", 0.0136, 0.2634, 0.5193], ["Se", "4a", 0.2574, 0.2869, 0.2768]], "relaxed_in": "r²SCAN", "starting_structure": "a measured one from the Crystallography Open Database"}, "values": {"filled_shells": {"As 4s": {"electrons_per_atom": 1.8, "centre_eV": -10.51, "lower_mark_eV": -14.7, "upper_mark_eV": -3.4}, "As 4p": {"electrons_per_atom": 2.9, "centre_eV": null, "lower_mark_eV": null, "upper_mark_eV": -1.4}, "Se 4p": {"electrons_per_atom": 4.6, "centre_eV": -2.29, "lower_mark_eV": -5.5, "upper_mark_eV": -0.5}}, "shares_within_0.3_eV_of_the_valence_band_top_percent": {"Se 4p": 83, "As 4p": 8, "As 4s": 7, "the rest": 2}, "shares_within_0.3_eV_of_the_conduction_band_bottom_percent": {"As 4p": 57, "Se 4p": 29, "As 4s": 3, "the rest": 11}, "shares_of_the_highest_filled_state_percent": {"Se 4p": 79, "As 4s": 11, "As 4p": 8, "the rest": 2}, "shares_of_the_lowest_empty_state_percent": {"As 4p": 63, "Se 4p": 24, "As 4s": 2, "the rest": 12}}, "ground_state": {"method": "r²SCAN", "program": "our DFT code", "energy_above_hull_meV_per_atom": 0, "magnetic_order": "none"}, "notes_on_the_results": {"notes": ["Part of As 4p lies far down, among the s bands, which pull its lower mark down to −10.9 eV, and can pull its centre too, which comes out at −4.08 eV, so neither is given as a value.", "The remaining notes are on the crystal's structure and ground state.", "Learned potentials relaxed some other structures of this formula and put them higher, and DFT didn't calculate them, so one may still be lower.", "At its size, the gap in r²SCAN is typically 20 to 40% too narrow, by our tests, and can be under half the real one."]}, "run_times": {"this_property": ["Our DFT code, r²SCAN single point with density of states (8 atoms, 5×5×5 k-mesh, 11×11×11 k-mesh for the density of states): 47 s on 16 vCPUs (AMD EPYC)."]}}